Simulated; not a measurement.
{"formula": "CaY5Mg6", "space_group": "Immm", "property": "relaxed structure and formation energy", "method": {"name": "r²SCAN", "program": "dft", "known_error": "On alloys and other crystals with few anions or none in our tests, it missed measured formation enthalpies by 0.05 eV per atom and volumes by 1.5% on average. Its competing phases and elements may have used one too. Put on one zero, their energies agreed within 0.13 meV per atom in nine of ten, but about one magnetic run in fifty ended in another state."}, "notes": ["A learned potential took the relaxation's first steps, and DFT finished it. No distortion of lower symmetry was looked for, except any that an order of spins or orbitals brings, so the crystal may be unstable against one.", "The hull is built from a list of measured and predicted phases of these elements, in the same method. Most of those were relaxed by a learned potential and then loosely by DFT, which in a few left the potential's cell as it was.", "In our tests the cohesive energies of 22 transition metals missed by 0.4 eV per atom on average, and a compound carries its elements' errors in proportion.", "The states at the Fermi level are averaged over about 0.1 eV.", "A label such as Y1 counts that element's sites, in the structure's order.", "The formation energy is relative to fcc Ca, hcp Y (ferromagnetic in r²SCAN, unlike the real metal; the moments lower that metal by about 40 meV per Y atom) and hcp Mg.", "Our list of phases has no other structure of this formula, so none was compared.", "r²SCAN can give a metal moments that are too large, or that the real one lacks, and can choose the wrong order."], "values": {"formation_energy_eV_per_atom": -0.101, "energy_above_hull_meV_per_atom": 9, "cohesive_energy_eV_per_atom": 2.85, "band_gap_eV": 0.0, "states_at_fermi_level_per_eV_per_atom": 0.81, "unenhanced_sommerfeld_coefficient_mJ_per_K2_per_mol_of_atoms": 1.92, "density_g_per_cm3": 3.08, "volume_Å3_per_atom": 28.28, "magnetic_order": "ferromagnetic", "kind_of_order_is_decided_in_this_method": true, "net_moment_μB_per_formula_unit": 0.05, "dimensions_of_bonding": 3, "is_polar": false, "nearest_neighbours_Å": {"Y–Mg": 3.29, "Ca–Mg": 3.35}, "neighbours": {"Ca": "8 Mg (4 at 3.35 and 4 at 3.36 Å) and 6 Y at 3.84 Å", "Y1": "8 Mg (4 at 3.30 and 4 at 3.33 Å), 2 Ca at 3.84 Å and 4 Y at 3.85 Å", "Y2": "8 Mg (2 at 3.30, 2 at 3.31 and 4 at 3.32 Å) and 6 Y (2 at 3.83, 2 at 3.84 and 2 at 3.85 Å)", "Y3": "8 Mg (2 at 3.29, 4 at 3.34 and 2 at 3.35 Å), 4 Y (2 at 3.83 and 2 at 3.84 Å) and 2 Ca at 3.84 Å", "Mg1": "6 Y (4 at 3.30 and 2 at 3.35 Å) and 2 Ca at 3.36 Å", "Mg2": "7 Y at 3.29 to 3.34 Å and 1 Ca at 3.35 Å"}, "shortest_distances_of_other_pairs_Å": {"Mg–Mg": 3.73}, "lowest_mixture_of_other_formulas": [{"formula": "YMg", "space_group": "Pm-3m", "share_of_atoms": 0.833, "formation_energy_eV_per_atom": -0.112, "structure_is_from": "the Materials Project"}, {"formula": "CaMg2", "space_group": "P6_3/mmc", "share_of_atoms": 0.125, "formation_energy_eV_per_atom": -0.131, "structure_is_from": "the Materials Project"}, {"formula": "Ca", "share_of_atoms": 0.042}], "energy_above_that_mixture_meV_per_atom": 9}, "structure": {"cell": {"a": 5.436, "b": 7.671, "c": 16.279}, "sites": [["Ca", "2a", 0, 0, 0], ["Y", "2d", 0.5, 0, 0.5], ["Y", "4i", 0, 0, 0.3326], ["Y", "4j", 0.5, 0, 0.1665], ["Mg", "4h", 0, 0.243, 0.5], ["Mg", "8l", 0, 0.2526, 0.1681]], "relaxed_in": "r²SCAN", "before_relaxation": {"source": "a calculated one from the Alexandria database", "space_group": "Immm", "cell": {"a": 5.426, "b": 7.639, "c": 16.238}, "sites": [["Ca", "2a", 0, 0, 0], ["Y", "2d", 0.5, 0, 0.5], ["Y", "4i", 0, 0, 0.332], ["Y", "4j", 0.5, 0, 0.1671], ["Mg", "4h", 0, 0.2428, 0.5], ["Mg", "8l", 0, 0.2529, 0.1677]]}}, "notes_on_the_results": {"notes": ["The relaxed crystal is itself among the listed phases, one from Alexandria."]}, "run_times": {"relaxation_and_ground_state": ["The learned potential PET-MAD, first guess at the structure, which DFT may not use (12 atoms): 17 s on 4 vCPUs (AMD EPYC).", "r²SCAN single point, 3 runs (12 atoms): from 13 s (24 k-points, spin-polarised) to 24 s (243 k-points) on 4 vCPUs (AMD EPYC), summing to 53 s.", "r²SCAN single point, 6 runs (spin-polarised): from 8 s (12 atoms, 128 k-points, light settings) to 38 s (24 atoms, 64 k-points, light settings) on 16 vCPUs (AMD EPYC), summing to 2.5 min.", "r²SCAN relaxation (12 atoms, 135 k-points, spin-polarised, 3 steps): 23 s on 16 vCPUs (AMD EPYC).", "r²SCAN single point (24 atoms, 60 k-points, spin-polarised, light settings): 76 s on 16 vCPUs (AMD EPYC).", "r²SCAN single point with band energies (12 atoms, 243 k-points, bands at 110 k-points, spin-polarised): 49 s on 16 vCPUs (AMD EPYC).", "Together these used 84 vCPU-minutes."]}}